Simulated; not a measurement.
{"film": "amorphous In–Ga–Zn oxide (In:Ga:Zn = 10:1:1)", "defect": "two H in an oxygen vacancy", "series": "Pairs of H in oxygen vacancies in amorphous In–Ga–Zn oxide (In:Ga:Zn = 10:1:1), from site to site", "method": "Plane-wave PAW DFT in our DFT code, at the one k-point (¼, ¼, ¼) and at the film's own fixed lattice. r²SCAN found the structures, with the middle of a smooth cutoff at 330 eV in the searches and then at 540 eV. HSE06, DD-PBE0 and HISS are single points at those structures, at 510 eV. DD-PBE0 has 1/ε∞ = 0.25 of exact exchange, by the film's calculated ε∞, and HISS is a double range-separated hybrid. An even number of electrons was relaxed without spin, and then tested for a lower magnetic state in r²SCAN, but in the hybrids only at saddles with a narrow gap. \"HSE06, relaxed\" is no single point, but has each structure converged again in HSE06. At each charge DFT relaxed starting structures about the site, and for a full shell that stayed there a learned potential proposed more. The lowest form at the site was taken, which needn't be the lowest in the cell. Where hops were searched, it then settled, step by step, into any lower minimum that it reaches with its electrons kept, either over less than 0.2 eV or, if that minimum is no hop away, by a way no higher than its lowest hop. Values are for the settled form unless they say otherwise. At charge 0 only forms with both H on metals were searched, and others may lie lower. At +2, which was searched less widely, the pair is H₂, or one H on metal with a hydroxyl near it. A formation energy has the Fermi level at the conduction edge, counts O from ½O₂ and H from ½H₂ at rest, and has Kumagai and Oba's correction for a charge's images. A level (q/q′) is the Fermi level at which those charges tie. Levels are counted from the same method's conduction edge in the perfect cell, with its atoms at rest, so a negative one is in the gap and a positive one in the band. That edge is at Γ, from a 2×2×2 mesh. Electrons that spread over more than a quarter of the atoms are the band's, and give no value. Atoms' shares and charges, lengths and harmonic wavenumbers are r²SCAN's. A free energy adds the ideal gas and three modes for each atom that comes or goes, and no other change in the film's vibrations or edges. To see whether the glass itself had relaxed, each full shell's form was undone, with any missing O put back in the best of up to 25 holes. A form one hop away wasn't, and may include such a gain. It's the end of one of the lowest few hops, and others may end lower. In, Ga and Zn count as bonded to O within 2.65, 2.35 and 2.5 Å, and to H within 2.45, 2.2 and 2.25. A bond to O is broken or made if it passes that by 0.15 Å on both sides. Coordinates are in Å from the O, the vacant site, the H or the middle of two H.", "film's_making": "The film is modelled by 7 cubic, periodic and stoichiometric cells of 177 atoms, with no surface and no hydrogen of their own. A learned potential cooled each from a melt, at 30 K/ps from 1,900 to 700 K, at no pressure. Most compositions were cooled more slowly, but those like this one then tend to crystallise. 1 more of this film's cells was dropped for beginning to crystallise. r²SCAN relaxed the cells to zero pressure, though a cube keeps a shear stress of about 1 GPa, and aged them: it put a vacancy (neutral, and +2) or a proton at each O, or a hydride beside each metal atom, relaxed, undid that and relaxed again, and kept any form that was over 0.04 eV lower with no O–O or metal–metal bond. A wider search can still find lower ones. A sputtered or ALD film isn't made so, and its structure may differ.", "known_errors": "At 34 sites r²SCAN's search was repeated with twice the effort and another seed. Of their 60 forms, 49 kept their energy within 0.05 eV. Seven came out lower, by up to 0.4 eV (about 30% of r²SCAN's gap), and four higher, by up to 0.75. Forms in five compositions were relaxed again in cells eight times as large, in r²SCAN at the lower cutoff and with no new search. Some bare vacancies then gave their electrons to the band, and fell by 0.4 to 1.5 eV (30% of r²SCAN's gap or more), so the small cell can hold forms that a film wouldn't. They were all three neutral ones whose filled level lay within 0.3 eV of the conduction edge, three of 13 from there to 0.7, and seven of nine at +1 within 0.6, but none of 13 deeper forms. With electrons kept at the defect, 39 levels moved by 0.05 eV (root mean square; 4% of that gap), and 81 formation energies by 0.06, but 20 others, in which more than five atoms move over 0.5 Å, by 0.18 (15%). At the same structures, 16 r²SCAN levels differed in VASP by 0.04 eV, and 40 formation energies by 0.07 (root mean squares; 3 and 5% of the gap). From each method's conduction edge, 29 levels lay on average 0.57 eV higher in r²SCAN than in the RPA with G₀W₀'s edge, and 0.40 higher in HSE06 (19 and 14% of G₀W₀'s gap). DD-PBE0's and HISS's differed from the RPA's by 2 and 5% of it (root mean squares), though their gaps are 17% wider.", "lab_check": "We found no measured thermodynamic level or formation energy of this defect in an amorphous film, so those and their trends with composition are unchecked. HSE06's gap of amorphous InGaZnO₄ is 21% under measured ones, and DD-PBE0's and HISS's are 8 to 9% over.", "cell": {"atoms": "In60 Ga6 Zn6 O105", "side_Å": 13.43, "film's_density_g/cm³": 6.57}, "site": "cell 7, site 116 (In3Ga), an O that was chosen at random, apart from its cell's others", "that_O_in_the_perfect_film": {"its_metals_(and_how_many_O_each_has)": "Ga at 1.86 Å (5 O), In at 2.18 Å (5 O), In at 2.24 Å (6 O), In at 2.28 Å (5 O)", "Bader_charge_e": -1.32, "electron's_potential_energy_over_the_mean_at_O_eV": -0.59, "atoms_within_3.5_Å_xyz": "O 0.00 0.00 0.00; Ga -0.31 1.62 0.86; In 0.27 -2.03 0.76; In 1.14 -0.27 -1.91; In -2.06 -0.36 -0.91; O 1.51 -2.09 -0.87; O -2.36 1.44 0.04; O -1.66 -2.33 -0.12; O -0.98 -0.50 -2.68; O 1.57 2.02 1.47; O -0.83 1.35 2.61; O -1.00 -1.71 2.60; O 0.82 1.63 -2.82; O -0.46 3.35 0.25"}, "cell's_gap_eV": {"r²SCAN": 1.16, "DD-PBE0": 2.81, "HISS": 3.02}, "calculated_static_permittivity_in_the_correction": 14.6, "charges": [{"charge": "+2", "starting_structures": "31, of which 3 went to another place or bonding", "hydrogen_is": "one H on metal and a hydroxyl", "hydrogen": [{"nearest_O_Å": 2.649, "its_metals": "Ga at 1.66 Å (4 O), In at 2.10 Å (5 O)", "other_H_Å": 4.086, "Bader_charge_e": -0.49}, {"nearest_O_Å": 0.979, "next_O_Å": 1.93, "between_those_O_Å": 2.88, "nearest_O's_metals": "Zn at 2.00 Å (5 O), In at 2.26 Å (6 O), In at 2.33 Å (6 O)", "other_H_Å": 4.086, "Bader_charge_e": 0.6}], "from_the_chosen_site_Å": 1.9, "film's_change": {"furthest_move": "O by 0.70 Å", "move_over_0.5_Å": "1 O and 1 In", "bonds_broken": "2 In–O", "bonds_made": "3 In–O"}, "atoms_within_3.5_Å_xyz": "O -0.03 -0.93 -0.80; H -1.51 1.35 -0.27; H 1.51 -1.35 0.27; In -0.43 0.81 -1.99; In -1.39 -1.61 0.64; O 1.55 1.62 -1.66; O 2.13 -1.55 1.00; In 1.62 2.67 0.19; O -0.09 3.04 1.29; O 3.03 1.12 0.73; In 0.83 -1.98 -2.58; Ga -1.98 2.64 0.65; O -3.28 -1.16 -0.29", "H's_wavenumbers_cm⁻¹": [3436, 1574, 930, 781, 757, 678], "formation_energy_eV": {"r²SCAN": 1.66, "DD-PBE0": 2.4}, "of_which_the_images'_correction_in_r²SCAN_eV": 0.25, "to_add_for_a_free_energy_eV": {"for its H, against 0.05 bar of H₂": {"100 °C": 0.74}, "note": "Those two gases can't be in equilibrium together. In H₂, water sets a far lower potential for O, which wasn't calculated."}}, {"charge": "+1", "starting_structures": "2, of which 1 trapped their charge elsewhere in the film and 1 gave electrons to the conduction band", "no_form": "r²SCAN found none here, and the hybrids weren't tried."}, {"charge": "0", "starting_structures": "39", "hydrogen_is": "two H on metals", "hydrogen": [{"nearest_O_Å": 2.694, "its_metals": "In at 1.73 Å (4 O)", "other_H_Å": 2.654, "Bader_charge_e": -0.35}, {"nearest_O_Å": 2.617, "its_metals": "Ga at 1.62 Å (4 O), In at 2.17 Å (5 O)", "other_H_Å": 2.654, "Bader_charge_e": -0.5}], "from_the_chosen_site_Å": 1.16, "film's_change": {"furthest_move": "O by 2.29 Å", "move_over_0.5_Å": "5 O, 1 Zn and 2 In", "bonds_broken": "4 In–O", "bonds_made": "2 In–O and 1 Zn–O"}, "H's_wavenumbers_cm⁻¹": [1738, 1668, 822, 666, 543, 486], "formation_energy_eV": {"r²SCAN": 3.87, "DD-PBE0": 3.59, "HISS": 3.75}, "to_add_for_a_free_energy_eV": {"note": "Those two gases can't be in equilibrium together. In H₂, water sets a far lower potential for O, which wasn't calculated."}}], "level_(+2/0)_from_the_conduction_edge_eV": {"r²SCAN": 1.11, "DD-PBE0": 0.59, "HISS": 0.51}, "stable_charge_at_the_conduction_edge,_before_any_hop": {"r²SCAN": "+2", "DD-PBE0": "+2", "HISS": "+2"}, "those_methods_agree_on_it": true, "formation_energy_of_this_site's_vacancy_with_no_H,_before_any_settling_elsewhere,_by_charge_eV": {"+2": {"r²SCAN": 3.27, "DD-PBE0": 3.94, "HISS": 4.35}, "0": {"r²SCAN": 3.92, "DD-PBE0": 3.72, "HISS": 4.15}}, "energy_of_filling_it_from_H₂,_for_each_H,_with_electrons_at_the_conduction_edge_eV": {"from charge 0 to 0": {"r²SCAN": -0.02, "DD-PBE0": -0.07, "HISS": -0.2}, "from charge +2 to 0": {"r²SCAN": 0.3, "DD-PBE0": -0.18, "HISS": -0.3}}, "notes": ["At charge +2, the film doesn't go back once the defect is undone, but in r²SCAN stays 0.08 eV over where it began.", "At charge 0, the film doesn't go back once the defect is undone, but in r²SCAN stays 0.08 eV over where it began.", "HSE06's relaxation of the perfect film moved an atom by 0.6 Å, so its formation energies may include a change of the film's own."], "note_on_the_runs": "A run of rough relaxations has up to four, with the time of all and the steps of the longest.", "run_times": ["rough r²SCAN relaxations of a search, in our DFT code, 26 runs (177 to 178 atoms): 48 to 573 s each on 8 vCPUs (AMD EPYC, Intel Xeon).", "relaxations with a learned potential, and not DFT, 2 runs (178 atoms): 8 to 12 s each on one shared H100.", "rough r²SCAN relaxations of a search, in our DFT code, 9 runs (177 to 178 atoms): 93 to 1,204 s each on 4 vCPUs (AMD EPYC, Intel Xeon).", "r²SCAN relaxation and single point, in our DFT code, 4 runs (177 to 178 atoms): 187 to 479 s each on 8 vCPUs (AMD EPYC, Intel Xeon).", "single points in HSE06, DD-PBE0, HISS, with the search for lower states, in our DFT code, 2 runs (178 atoms): 46 to 47 s each on one H100.", "HSE06 relaxation and single point, in our DFT code, 2 runs (178 atoms): 26 to 27 s each on one H100.", "r²SCAN force constants by finite differences, in our DFT code, 3 runs (177 to 178 atoms): 217 to 554 s each on 8 vCPUs (AMD EPYC).", "the molecule O₂ in each method, in our DFT code (2 atoms): 82 s on one H200.", "the molecule H₂ in each method, in our DFT code (2 atoms): 65 s on one H200.", "rough r²SCAN relaxations of a search, in our DFT code (177 atoms): 9 s on one H200.", "r²SCAN relaxation and single point, in our DFT code (177 atoms): 16 s on one H200.", "single points in HSE06, DD-PBE0, HISS, with the search for lower states, in our DFT code (177 atoms): 48 s on one H200.", "HSE06 relaxation and single point, in our DFT code (177 atoms): 28 s on one H200.", "single points in r²SCAN, HSE06, DD-PBE0, HISS, with the search for lower states, in our DFT code (177 atoms): 148 s on one H200.", "single points in HSE06, with the search for lower states, in our DFT code (177 atoms): 44 s on one H200."]}